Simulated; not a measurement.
{"formula": "La2Pd12Si7", "space_group": "P-3", "property": "electric field gradients and quadrupole couplings", "method": {"name": "r²SCAN", "program": "our DFT code", "known_error": "In our tests on 74 crystals, 83 quadrupole couplings of various elements lay typically 10% from the measured ones, and within 25% four times in five, though small ones can be far off."}, "notes": ["The gradients are for atoms at rest. Vzz is the tensor's principal value of largest size. A coupling is the size of eQVzz/h, for the isotope's tabulated quadrupole moment Q (Stone, IAEA, INDC(NDS)-0833, 2021). A site's number counts its element's sites in the structure's order."], "caution": "Some of these results are doubtful; see the notes after them.", "values": {"sites": {"La": {"Vzz_1e21_V_per_m2": -3.11, "asymmetry": 0.0, "Vzz_axis": "along c", "isotope": "139La", "quadrupole_coupling_size_MHz": 15.5, "highest_NQR_line_MHz": 3.32}, "Pd1": {"Vzz_1e21_V_per_m2": 3.16, "asymmetry": 0.78, "isotope": "105Pd", "quadrupole_coupling_size_MHz": 50.5, "highest_NQR_line_MHz": 13.8}, "Pd2": {"Vzz_1e21_V_per_m2": -3.01, "asymmetry": 0.28, "isotope": "105Pd", "quadrupole_coupling_size_MHz": 48.0, "highest_NQR_line_MHz": 14.2}, "Si1": {"Vzz_1e21_V_per_m2": 5.6, "asymmetry": 0.0}, "Si2": {"Vzz_1e21_V_per_m2": -1.63, "asymmetry": 0.44}}}, "structure": {"cell": {"a": 9.992, "c": 3.924}, "sites": [["La", "2d", "1/3", "2/3", 0.2516], ["Pd", "6g", 0.059, 0.4384, 0.7484], ["Pd", "6g", 0.1119, 0.255, 0.2493], ["Si", "1a", 0, 0, 0], ["Si", "6g", 0.1107, 0.71, 0.7496]], "relaxed_in": "r²SCAN", "starting_structure": "a calculated one from the Alexandria database"}, "ground_state": {"method": "r²SCAN", "program": "our DFT code", "energy_above_hull_meV_per_atom": 0, "magnetic_order": "none"}, "notes_on_the_results": {"notes": ["The gradient at Pd1 and Pd2 is what is left of large parts that cancel. In our repeats of gradients over 0.3 × 10²¹ V/m² that passed our other checks, our DFT code's and VASP's sizes differed by over a quarter at 3 of 36 sites of Pd and 12 of 55 of Pt.", "At Pd1, Pd2, Si1 and Si2, a coarser mesh of k-points may change the gradient by up to a quarter, or by 0.04 × 10²¹ V/m² where it is small."]}, "run_times": {"this_property": ["Our DFT code, r²SCAN single point with electric field gradients, 2 runs (21 atoms): 16 s (325 k-points) and 30 s (648 k-points) on 16 vCPUs (AMD EPYC)."]}}